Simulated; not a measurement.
{"formula": "ZnGaAlSe4", "space_group": "I-4", "property": "dielectric response", "method": {"name": "r²SCAN perturbation theory, at 0 K", "program": "dft", "known_error": "In our tests against measurements, in r²SCAN, electronic permittivities of main-group and closed-shell compounds were typically 4% too high (65 crystals), and static ones under 20 were 4% off (85, mostly measured at room temperature)."}, "notes": ["The indices and the reflectance, at normal incidence, hold well below the gap and above the vibrations, and the polarisability is by Clausius and Mossotti's relation. A single permittivity is a mean over directions, and the single index and the reflectance follow from the mean electronic permittivity. The principal indices are listed lowest first, and the birefringence is their spread.", "Tensors have x along a and y in the plane of a and b, and a Born tensor is that of the atom at its site's listed position, with a row for each direction of the field.", "The listed frequencies are harmonic, at Γ and transverse, with each degenerate set given once. Stability away from Γ wasn't calculated.", "The static permittivity is for a cell that keeps its shape, so it leaves out any part from a piezoelectric strain.", "The remaining notes are on the crystal's structure and ground state.", "The gap in r²SCAN is typically 20 to 30% too narrow, by our tests."], "caution": "Some of these results are doubtful; see the notes after them.", "values": {"static_permittivity": 8.99, "electronic_permittivity": 6.14, "ionic_permittivity": 2.84, "refractive_index": 2.48, "principal_refractive_indices": [2.469, 2.469, 2.499], "birefringence": 0.03, "reflectance_below_the_gap": 0.181, "electronic_polarisability_Å3_per_formula_unit": 25.6, "static_permittivity_tensor": [[8.78, 0, 0], [0, 8.78, 0], [0, 0, 9.4]], "electronic_permittivity_tensor": [[6.09, 0, 0], [0, 6.09, 0], [0, 0, 6.24]], "born_charges_e": [{"site": "Zn", "mean": 2.06, "tensor": [[2.17, -0.36, 0], [0.36, 2.17, 0], [0, 0, 1.84]]}, {"site": "Ga", "mean": 2.62, "tensor": [[2.38, -0.02, 0], [0.02, 2.38, 0], [0, 0, 3.08]]}, {"site": "Al", "mean": 2.51, "tensor": [[2.57, 0.66, 0], [-0.66, 2.57, 0], [0, 0, 2.39]]}, {"site": "Se", "mean": -1.8, "tensor": [[-1.87, -0.46, -0.54], [-0.31, -1.69, 0.33], [-0.41, 0.29, -1.83]]}], "infrared_active_frequencies_cm-1": [83, 103, 117, 125, 194, 217, 230, 246, 344, 368], "permittivity_that_each_adds": [0.2, 0.0, 0.0, 0.36, 0.63, 0.19, 0.31, 0.41, 0.55, 0.19], "other_optical_frequencies_cm-1": [140, 187, 208], "highest_polar_longitudinal_frequency_cm-1": 386}, "structure": {"cell": {"a": 5.566, "c": 10.94}, "sites": [["Zn", "2a", 0, 0, 0], ["Ga", "2c", 0, 0.5, 0.25], ["Al", "2b", 0, 0, 0.5], ["Se", "8g", 0.2362, 0.2539, 0.6309]], "relaxed_in": "r²SCAN", "starting_structure": "a calculated one from the Open Quantum Materials Database"}, "ground_state": {"method": "r²SCAN", "program": "dft", "energy_above_hull_meV_per_atom": 1, "magnetic_order": "none"}, "notes_on_the_results": {"notes": ["The k-mesh may be coarse for the vibrations. It wasn't refined further, since a small error in their forces would change the static permittivity by under 4%.", "Of the 2.84 that the ions add to the mean permittivity, 0.63 comes from the vibration at 194 cm⁻¹ (kinetic energy 52% Zn and 46% Se), 0.55 from that at 344 cm⁻¹ (82% Al and 17% Se) and 0.41 from that at 246 cm⁻¹ (56% Ga and 44% Se). The lowest vibration that adds 0.1 or more is at 83 cm⁻¹ (59% Se, 29% Zn and 10% Ga), and adds 0.20. The polar vibrations' mean frequency, weighted by what each adds and taken over inverse squares, is 176 cm⁻¹.", "The lowest optical vibration's kinetic energy is 59% Se, 29% Zn and 10% Ga, and the highest one's 82% Al and 16% Se."]}, "run_times": {"this_property": ["r²SCAN DFPT Γ-point phonons, permittivity and Born charges with their ground state (7 atoms, 5×5×5 k-mesh, further k-points of its own for the field's response): 26 s on 16 vCPUs (AMD EPYC)."]}}